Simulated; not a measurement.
{"formula": "KV2O4(IO3)3", "space_group": "Ima2", "property": "relaxed structure and ground state", "method": {"name": "LDA", "program": "dft", "in_general": "The crystal is relaxed with density functional theory in a plane-wave PAW code, using LDA, the local density approximation, with spin. DFT starts from a learned potential's guess (PET-MAD or PET-OMat) where that lies near the starting structure, and from the starting structure too where the guess goes far. A few collinear magnetic orders are tried wherever a moment survives, and the relaxation keeps the starting symmetry unless such an order lowers it. All this is at 0 K, for perfectly ordered crystals, without zero-point energy, spin–orbit coupling, a Hubbard U or long-range dispersion forces.", "caveats": ["Its PAW files were made for PBE, and in tests two programs' LDA formation energies typically differed by 0.01 eV per atom, and by 0.02 in oxides."]}, "structure": {"cell": {"a": 13.653, "b": 9.914, "c": 7.644}, "sites": [["K", "4b", 0.25, 0.1088, -0.0013], ["V", "8c", 0.1281, 0.0187, 0.4521], ["I", "4b", 0.25, 0.7332, 0.215], ["I", "8c", 0.008, 0.2557, 0.2108], ["O", "4a", 0, 0, 0.5142], ["O", "4b", 0.25, 0.5179, 0.8722], ["O", "4b", 0.25, 0.657, 0.4316], ["O", "8c", 0.0352, 0.1536, 0.9091], ["O", "8c", 0.0966, 0.1112, 0.2471], ["O", "8c", 0.0989, 0.6558, 0.7887], ["O", "8c", 0.1496, 0.6192, 0.1311], ["O", "8c", 0.1518, 0.1479, 0.5779]], "relaxed_in": "LDA", "starting_structure": "a measured one from the Crystallography Open Database", "before_relaxation": {"space_group": "Ima2", "cell": {"a": 14.136, "b": 10.201, "c": 8.064}, "sites": [["K", "4b", 0.25, 0.1102, 0], ["V", "8c", 0.1285, 0.0163, 0.4576], ["I", "4b", 0.25, 0.7178, 0.2138], ["I", "8c", 0.0088, 0.2446, 0.2306], ["O", "4a", 0, 0, 0.5167], ["O", "4b", 0.25, 0.5158, 0.8722], ["O", "4b", 0.25, 0.6489, 0.4195], ["O", "8c", 0.0384, 0.1574, 0.9034], ["O", "8c", 0.0968, 0.111, 0.2551], ["O", "8c", 0.0973, 0.6564, 0.8021], ["O", "8c", 0.1522, 0.6196, 0.1287], ["O", "8c", 0.1542, 0.1411, 0.5747]]}}, "values": {"volume_Å3_per_atom": 13.61, "density_g_per_cm3": 4.68, "formation_energy_eV_per_atom": -1.487, "band_gap_eV": 1.34, "least_direct_gap_eV": 1.34, "magnetic_order": "none"}, "measured": ["Measured at an unlisted temperature: a = 14.136 Å, b = 10.201 Å and c = 8.064 Å (Sun et al., Journal of the American Chemical Society, 2011; COD 4105915). The relaxed volume is 11.0% smaller. In the measured cell, the relaxed fractional coordinates put every atom within 0.18 Å of its measured place. One I atom's 3 nearest O in the measured crystal lie at a mean of 1.83 Å, and in the relaxed one the same atoms lie at a mean of 1.87 Å. Either the calculation or the measurement may be at fault, since published coordinates are often much less sure than the cell."], "notes_on_the_results": {"notes": ["Relaxed KV₂O₄(IO₃)₃: space group Ima2, 38 atoms in the primitive cell, 13.61 Å³ per atom, 4.68 g/cm³", "Neighbours: K has 10 O (8 at 2.68 to 3.12 and 2 at 3.51 Å) [4 more O at 3.86 to 3.97 Å]. V has 6 O at 1.63 to 2.17 Å [VO₆ octahedron, uneven bonds, angles 79 to 100°]. I1 has 6 O (3 at 1.82 to 1.89 and 3 at 2.41 to 2.42 Å) [IO₃ trigonal pyramid]. I2 has 4 O (3 at 1.80 to 1.90 and 1 at 2.41 Å) [IO₃ trigonal pyramid]. O1 has 2 V at 1.82 Å (150° apart). O2 has 2 V at 1.81 Å (134° apart) and 1 K at 3.12 Å. O3 has 2 I at 1.82 and 2.42 Å (129° apart) and 1 K at 2.68 Å. O4 has 1 I at 1.80 Å and 1 K at 3.04 Å. O5 has 1 V at 1.87 Å, 1 I at 1.90 Å (V–O–I 130°) and 1 K at 2.83 Å. O6 has 2 I at 1.86 and 2.41 Å and 1 V at 2.17 Å. O7 has 1 I at 1.89 Å and 1 V at 1.96 Å (I–O–V 140°). O8 has 1 V at 1.63 Å, 1 I at 2.41 Å (V–O–I 113°) and 2 K at 2.83 and 3.51 Å. The shortest V–V distance is 3.33 Å and K–V 3.95 Å.", "Formation energy: −1.487 eV per atom, from bcc K (space group Im-3m), bcc V (space group Im-3m), solid I₂ (space group Cmce) and O₂ molecules.", "Magnetism: no moments survive from a start with parallel spins.", "Band gap (LDA): 1.34 eV, direct, at the zone-boundary point k = (1, 0, 0). Here k is in the reciprocal axes of the conventional cell."]}, "run_times": {"this_calculation": ["The learned potential PET-OMat, first guess at the structure, which DFT may not use (38 atoms): 9 s on 4 vCPUs (Intel Xeon).", "LDA single point, 2 runs (38 atoms): 38 s (75 k-points) and 95 s (3×3×3 k-mesh, spin-polarised) on 4 vCPUs (AMD EPYC).", "LDA relaxation (38 atoms, 3×3×3 k-mesh, 10 steps): 24 s on 16 vCPUs (AMD EPYC).", "LDA single point with band energies (38 atoms, 3×3×3 k-mesh, bands at 31 k-points): 16 s on 16 vCPUs (AMD EPYC).", "LDA single point with band energies (38 atoms, 3×3×3 k-mesh, bands at 4 k-points): 23 s on 4 vCPUs (AMD EPYC).", "Together these used 22 vCPU-minutes."]}}